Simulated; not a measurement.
{"formula": "Sr5In2As6", "space_group": "Pbam", "property": "refractive index and optical absorption", "method": {"name": "r²SCAN+rVV10 by independent particles, moved to HSE06's gap, without excitons, local fields, phonons or spin–orbit coupling", "program": "dft", "known_error": "In our tests on 54 crystals with direct gaps over 1.2 eV, it missed the refractive index measured below the gap by 3% on average, while Abbe numbers were about a quarter too high, and absorption near the edge was often only half the measured."}, "notes": ["Local fields, which are strong in a molecule or a molecular ion, would lower the index most along its bonds, and can halve the birefringence.", "Coordinates of k are in the reciprocal axes of the conventional cell."], "caution": "The crystal's structure or ground state is in some doubt; see the notes after the results.", "structure": {"cell": {"a": 12.029, "b": 13.931, "c": 4.386}, "sites": [["Sr", "2a", 0, 0, 0], ["Sr", "4g", 0.0862, 0.2532, 0], ["Sr", "4g", 0.1758, 0.5145, 0], ["In", "4h", 0.1714, 0.7147, 0.5], ["As", "4g", 0.1623, 0.8224, 0], ["As", "4h", 0.0192, 0.4115, 0.5], ["As", "4h", 0.154, 0.0991, 0.5]], "relaxed_in": "r²SCAN+rVV10", "starting_structure": "a calculated one from the Alexandria database"}, "values": {"refractive_index_at_long_wavelengths": 3.1, "electronic_permittivity": 9.61, "refractive_index_at_589_nm": 3.6, "refractive_index_at_589_nm_by_polarisation": {"along a": 3.53, "along b": 3.57, "along c": 3.7}, "birefringence_at_long_wavelengths": 0.272, "birefringence_at_589_nm": 0.17, "abbe_number": null, "onset_of_direct_absorption_at_1_per_μm_eV": 1.31, "onset_above_band_gap_eV": 0.56, "onset_of_direct_absorption_at_10_per_μm_eV": 2.0, "direct_absorption_at_589_nm_per_μm": 12, "efficiency_of_an_ideal_solar_cell_0.5_μm_thick_by_direct_absorption_percent": 16.8}, "ground_state": {"method": "r²SCAN+rVV10", "program": "dft", "energy_above_hull_meV_per_atom": 0, "magnetic_order": "none"}, "notes_on_the_results": {"notes": ["Every transition is moved up by 0.33 eV, which makes the least direct gap 0.75 eV, as in HSE06. That is also its band gap.", "The transition across r²SCAN+rVV10's least direct gap, at a point near k = (0, 0.42, 0), is weak: its Kane energy 2|p|²/m is 0.07 eV, as a mean over polarisations (0.00 along a, 0.00 along b and 0.21 along c). That is summed over the 2 transitions within about 0.03 eV of the lowest. The first transition at that point whose mean Kane energy is 1 eV or more lies 0.92 eV higher.", "Direct absorption that is under 1 per μm, but can still matter in a thick piece, begins at the least direct gap of 0.75 eV.", "The polarisations' onsets lie close together: their spread, from where one reaches 1 per μm to where all do, is 0.05 eV.", "Up to 8 eV, the mean ε₂, smoothed by 0.1 eV, has a peak of 14 at 3.7 eV.", "Light of 589 nm lies above the direct gap, so the index there is the real part of a complex one, which we haven't tested and which can change fast with the wavelength. The mean index doesn't rise from 656 nm to 486, where it is 3.52 and 3.45, so it has no Abbe number.", "Sunlight (AM1.5G) offers 57.6 mA/cm² above the band gap of 0.75 eV, of which a film 500 nm thick on a mirror, with no reflection at its front, absorbs 39.6. With only the radiative loss of a perfect absorber with that gap, a film's efficiency would be 16.8%.", "The onsets share the error of HSE06's gap. In our tests on 27 semiconductors to which it gave under 1 eV, HSE06 missed the measured gap by 0.2 eV on average.", "The remaining notes are on the crystal's structure and ground state.", "In r²SCAN+rVV10, a gap as narrow as this crystal's is often half the real one, or less."]}, "run_times": {"this_property": ["HSE06 single point with band energies (26 atoms, 12 k-points, bands at 4 k-points): 38 s on 32 vCPUs (AMD EPYC).", "r²SCAN+rVV10 single point with independent-particle optics (26 atoms, 60 k-points, 30-point k-mesh for the optics, 346 bands, k·p interpolation between the k-points): 1.7 min on 16 vCPUs (AMD EPYC).", "r²SCAN+rVV10 single point with independent-particle optics (26 atoms, 60 k-points, 1 k-point for the optics, 84 empty bands): 49 s on 16 vCPUs (AMD EPYC).", "Together these used 61 vCPU-minutes."]}}